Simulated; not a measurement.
{"subject": "Diffusion of one Zn adatom on TiN(111), with a full layer of F in the places of the next N", "series": ["Adatoms on TiN(111), with a full layer of F in the places of the next N, in which the adatom changes"], "substrate": "The cell has Ti₄₈F₁₂N₃₆O₁₂ and one adatom, in 10.35 × 10.35 Å at 120°, and is 24.9 Å high. The slab was cut from the bulk crystal, with 7 atomic layers, of which 4 are Ti. The lowest 3 are held at the bulk's places. A held layer of O covers its back. Its lattice constants are r²SCAN+rVV10's. The full, ordered layer is an idealised ending. The clean slab was relaxed in each semilocal method, also from one random shake, which found nothing lower by over 0.02 eV.", "method": {"r²SCAN+rVV10": "Plane-wave PAW in the DFT code, with a cutoff of 570 eV (the middle of a smooth one), 3 × 3 k-points centred on Γ, Gaussian smearing of 0.15 eV extrapolated to zero, and a dipole correction. Sites and saddles were run without spin, unless a test of each found a lower magnetic state. Each site and saddle is converged to 0.03 eV/Å on DFT's own forces, and each saddle's DFT curvature along its path is negative or nearly zero, unless a doubt says otherwise. Forces had an SCF tolerance of 1e-6 eV an atom, which is looser than the default. Each energy had the default, and the program's search for lower electronic states.", "rev-vdW-DF2": "Converged in the same way in the same cell, with a cutoff of 510 eV. Its points began at r²SCAN+rVV10's, and it had no search of its own for other sites or paths.", "RPBE": "Converged in the same way in the same cell, with a cutoff of 510 eV. r²SCAN+rVV10's points didn't give its barriers, so it had a search of its own, from those paths.", "search": "The learned potential PET-MAD-S v1.6.0, corrected to this case's 24 r²SCAN+rVV10 points, proposed the structures. From 6 unlike places it found 4 sites and traced 3 paths between sites. Exchange with the surface's atoms isn't covered. Every energy here is DFT's, but which sites a saddle joins, and the stability of each point in other directions, rest on that corrected potential. Two uncorrected potentials also relaxed starts on and between the surface's caps. DFT tried 3 proposals of theirs, which gave no site under the lowest until then.", "left_out": "The energies have no zero-point or thermal part, and no spin–orbit coupling. The cell is neutral, and the surface has no defects but those named."}, "known_errors": ["Against 87 measured barriers on flat faces, mostly of metals, r²SCAN+rVV10's median error is 26% (0.08 eV), more often too high than too low, which misses our mark of 20%. Between cases that share an adatom or a substrate and differ by over 0.1 eV, it has the right order in 169 of 186 pairs, with a mean error of 47% of the mean difference. The measurements have errors too, and those of different laboratories sometimes differ severalfold. Only 9 of them aren't on metals (Ge(001), Si(001), TiO2(110), graphene), and there the median error is 31% (0.09 eV), or 26% in PBEsol.", "Against 26 measured adsorption energies of metal atoms, nearly all on metals, r²SCAN+rVV10's median error is 26% (0.53 eV; always guessing the measured median gives 15%), and it binds too strongly in 21. That misses our mark of 10%.", "A harder search from other starts, begun on another potential, was made for 19 random cases of this sort (4 slower ones, on the less symmetric faces above all, had not ended, and may do worse). It changed 1 of 18 barriers by over 0.03 eV (+0.12 eV), and 3 more had a value in only one of the searches. Rearranged structures are only met by chance, and it met one over 0.1 eV below the usual search's lowest in 4 of those cases. In one its lowest site was 0.1 eV (3%) lower.", "Thicker or wider slabs of this sort weren't tried with an adatom."], "meanings": "An adsorption energy is from the clean slab and the free atom, and is negative where the atom binds. A barrier for hopping is the highest saddle on the lowest route that was found from the adatom's lowest site to a copy of it, less that site's energy. A structure counts as rearranged, and not as a site, if an atom of the slab has left its place, or if the adatom lies over 2 Å below where it would touch the slab from above (by covalent radii). The capping F isn't counted in that height, so a site may lie between the caps or under them. At a site no such F has come off the slab.", "doubts": ["Some of these results are doubtful; see the notes after them."], "energies_eV": {"barrier for hopping, in the easiest direction": {"r²SCAN+rVV10": 0.002, "rev-vdW-DF2": 0.001, "RPBE": 0.008}, "adsorption energy": {"r²SCAN+rVV10": -0.113, "rev-vdW-DF2": -0.103, "RPBE": -0.023}}, "agreement_between_methods": ["The barrier for hopping spans 0.007 eV among these 3 methods.", "The adsorption energy spans 0.090 eV among these 3 methods, or 113% of their mean size.", "They agree on the sign of each energy that more than one of them gives."], "rates_per_second": {"about": "At 25, 100, 250 and 400 °C, for crossing one copy of that saddle from the site that its barrier counts from, by transition-state theory with no tunnelling or recrossing. The prefactors haven't been checked against measurements, and an error of 0.1 eV in a barrier changes a rate 49-fold at 25 °C and 5.6-fold at 400 °C.", "hopping, in the easiest direction": {"prefactor": "6.2e12, 7.8e12, 1.1e13, 1.4e13 (assumed to be kT/h, so these rates may be tenfold off or more)", "note": "The barrier is under 3 kT from 25 °C in r²SCAN+rVV10, rev-vdW-DF2 and RPBE. The motion is then no longer by separate hops, and the rate is only a scale.", "r²SCAN+rVV10": "5.7e12, 7.3e12, 1.0e13, 1.4e13", "rev-vdW-DF2": "6.0e12, 7.5e12, 1.1e13, 1.4e13", "RPBE": "4.6e12, 6.1e12, 9.1e12, 1.2e13", "fastest_over_slowest": "1.3, 1.2, 1.2, 1.1"}}, "routes_in_r²SCAN+rVV10": {"barrier for hopping, in the easiest direction": "Routes of this height span the whole plane. On the corrected potential one of them has 4 moves, of 1.2, 0.5, 0.5 and 1.2 Å, and advances by (2.6, -1.5) Å."}, "sites_and_saddles_in_r²SCAN+rVV10": {"lowest site": {"nearest_neighbours_A": "1 F at 3.43, 2 F at 3.44, 1 Ti at 4.22", "height_over_the_clean_slab's_outermost_atom_A": 2.97, "most_displaced_atom_of_the_slab": "F, by 0.01 Å", "adatom's_Bader_charge_e": 0.04, "adatom's_Hirshfeld_moment_muB": 0.0, "change_in_the_work_function_eV": 0.04, "atoms_around_the_adatom_A": "Zn 0.00 0.00 0.00; F 1.73 0.00 -2.96; F -0.87 1.49 -2.97; F -0.87 -1.50 -2.97; Ti 0.00 -0.01 -4.22; F 1.72 2.98 -2.96; F -3.45 0.00 -2.96; F 1.72 -2.99 -2.96"}, "saddle of the hop": {"energy_over_the_lowest_site_eV": 0.002, "nearest_neighbours_A": "1 F at 3.26, 1 F at 3.36, 1 F at 3.72, 1 F at 4.11", "height_over_the_clean_slab's_outermost_atom_A": 2.93, "most_displaced_atom_of_the_slab": "F, by 0.01 Å", "adatom's_Bader_charge_e": 0.04, "adatom's_Hirshfeld_moment_muB": 0.0, "change_in_the_work_function_eV": 0.06, "adatom's_rough_share_of_the_motion_along_the_path": 1.0, "atoms_around_the_adatom_A": "Zn 0.00 0.00 0.00; F 1.07 0.95 -2.93; F -1.53 -0.55 -2.94; F 1.06 -2.04 -2.92; F -1.53 2.44 -2.93; Ti -0.66 0.95 -4.18"}}, "in_the_other_searches": {"RPBE": {"lowest site": {"nearest_neighbours_A": "1 F at 4.15, 1 F at 4.60, 1 F at 4.75, 1 F at 4.92", "size_of_the_adatom's_moment_muB": 0.0}, "saddle of the easiest hop": {"nearest_neighbours_A": "1 F at 4.37, 1 F at 4.65, 1 F at 4.67, 1 F at 5.29, 1 F at 5.32", "size_of_the_adatom's_moment_muB": 0.0}}}, "clean_surface": {"work_function_eV": {"r²SCAN+rVV10": 4.28, "rev-vdW-DF2": 4.67, "RPBE": 4.54}, "top_layer's_d_band_centre_from_the_Fermi_level_eV": {"r²SCAN+rVV10": {"Ti": 0.63}}}, "free_atom": {"moment_muB": {"r²SCAN+rVV10": 0.0, "rev-vdW-DF2": 0.0, "RPBE": 0.0}}, "notes_on_the_results": {"doubts": ["A barrier this small isn't resolved, and says only that the surface is flat to within about 0.01 eV."]}, "run_times": ["r²SCAN+rVV10 relaxation of a clean slab (108 atoms): 615 s on 16 vCPUs (AMD EPYC).", "search for sites and paths on the learned potential PET-MAD-S v1.6.0 (109 atoms): 119 s on 8 vCPUs (Intel Xeon).", "r²SCAN+rVV10 single points that steer the search in the DFT code, 7 runs (109 atoms): 10 to 30 s each on one H100.", "search for sites and paths on the learned potential PET-MAD-S v1.6.0, corrected to the DFT points so far, 12 runs (109 atoms): 117 to 306 s each on 8 vCPUs (AMD EPYC, Intel Xeon).", "r²SCAN+rVV10 points that settle a minimum, and its search for lower states, in the DFT code, 8 runs (109 atoms): 48 to 113 s each on one H100.", "r²SCAN+rVV10 points that settle a saddle, and its search for lower states, in the DFT code, 4 runs (109 atoms): 56 to 70 s each on one H100.", "search for sites between the caps, on the learned potential PET-MAD-S v1.6.0 (109 atoms): 45 s on 16 vCPUs (Intel Xeon).", "search for sites between the caps, on the learned potential PET-OMAD-S v1.0.0 (109 atoms): 60 s on 16 vCPUs (AMD EPYC).", "r²SCAN+rVV10 single point of a clean slab, with the search for lower states, in the DFT code (108 atoms): 613 s on 16 vCPUs (AMD EPYC).", "r²SCAN+rVV10 states of a free atom in the DFT code (1 atoms): 24 s on 8 vCPUs (AMD EPYC).", "r²SCAN+rVV10 single points for the adatom's vibrations in the DFT code, 2 runs (109 atoms): 31 to 36 s each on one H100.", "rev-vdW-DF2 relaxation of a clean slab, 2 runs (108 atoms): 41 to 285 s each on 16 vCPUs (AMD EPYC).", "rev-vdW-DF2 single point of a clean slab, with the search for lower states, in the DFT code (108 atoms): 246 s on 16 vCPUs (AMD EPYC).", "rev-vdW-DF2 states of a free atom in the DFT code (1 atoms): 20 s on 8 vCPUs (AMD EPYC).", "rev-vdW-DF2 points that settle a minimum, and its search for lower states, in the DFT code, 4 runs (109 atoms): 40 to 59 s each on one H100.", "rev-vdW-DF2 points that settle a saddle, and its search for lower states, in the DFT code (109 atoms): 65 s on one H100.", "RPBE relaxation of a clean slab, 2 runs (108 atoms): 29 to 284 s each on 16 vCPUs (AMD EPYC).", "RPBE single point of a clean slab, with the search for lower states, in the DFT code (108 atoms): 239 s on 16 vCPUs (AMD EPYC).", "RPBE states of a free atom in the DFT code (1 atoms): 15 s on 8 vCPUs (AMD EPYC).", "RPBE points that settle a minimum, and its search for lower states, in the DFT code, 5 runs (109 atoms): 37 to 85 s each on one H100.", "RPBE points that settle a saddle, and its search for lower states, in the DFT code, 5 runs (109 atoms): 40 to 76 s each on one H100.", "RPBE single points that steer the search in the DFT code, 2 runs (109 atoms): 17 to 23 s each on one H100."]}